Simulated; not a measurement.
{"formula": "Rb2MnSiTe4", "space_group": "I-42m", "property": "orbital make-up of the electronic states", "method": {"name": "r²SCAN+rVV10, with Löwdin's projections of the states", "program": "our DFT code", "known_error": "In our tests on 61 crystals, our DFT code and VASP agreed within 0.05 eV on a centre and 1 point on a share nine times in ten, but another choice of orbitals often changes a share by 10 to 60% of itself, and typically moves a centre by 0.1 eV, or by 0.3 for an early metal's d and 0.7 for a metal's p."}, "notes": ["Our DFT code projects the states on free atoms' orbitals, made orthogonal by Löwdin's method, and our own script averages over energy, so counts and shares are approximate.", "A shell's centre is the mean energy of the middle 80% of its filled states, over all its element's atoms, and its marks are the means around their 10% and 90% points. Its count includes its share of the bonds, so a formally empty shell has one too.", "The shares of the highest filled and the lowest empty state are means over any states that are degenerate with them. Those within 0.3 eV can differ, since a flatter band nearby can outweigh that state.", "These states are calculated without spin–orbit coupling, which would split Rb 4p and Te 5p.", "The remaining notes are on the crystal's structure and ground state.", "Without a U, the gap in r²SCAN+rVV10 of a compound with moments on an open d shell can be several times too narrow.", "With spin–orbit coupling a gap in r²SCAN+rVV10 is usually too narrow, so it needn't be nearer the real one than the gap without.", "r²SCAN+rVV10 can choose the wrong magnetic order, or give one to a crystal that really has none."], "caution": "Some of these results are doubtful; see the notes after them.", "values": {"filled_shells": {"Rb 4p": {"electrons_per_atom": 6.0, "centre_eV": -11.17, "lower_mark_eV": -11.7, "upper_mark_eV": -10.7}, "Mn 3d": {"electrons_per_atom": 5.4, "centre_eV": -2.85, "lower_mark_eV": -3.5, "upper_mark_eV": -1.1}, "Si 3p": {"electrons_per_atom": 2.5, "centre_eV": null, "lower_mark_eV": null, "upper_mark_eV": -2.2}, "Te 5s": {"electrons_per_atom": 1.8, "centre_eV": -10.38, "lower_mark_eV": -11.8, "upper_mark_eV": -6.6}, "Te 5p": {"electrons_per_atom": 4.7, "centre_eV": -1.77, "lower_mark_eV": -4.1, "upper_mark_eV": -0.5}}, "shares_within_0.3_eV_of_the_valence_band_top_percent": {"Te 5p": 82, "Mn 3d": 13, "Si 3p": 1, "the rest": 4}, "shares_within_0.3_eV_of_the_conduction_band_bottom_percent": {"Te 5p": 45, "Mn 3d": 10, "Si 3p": 1, "the rest": 44}, "shares_of_the_highest_filled_state_percent": {"Te 5p": 86, "Mn 3d": 10, "Si 3p": 1, "the rest": 3}, "shares_of_the_lowest_empty_state_percent": {"Te 5p": 45, "Mn 3d": 6, "the rest": 48}}, "structure": {"cell": {"a": 8.75, "c": 7.066}, "sites": [["Rb", "4c", 0, 0.5, 0], ["Mn", "2a", 0, 0, 0], ["Si", "2b", 0, 0, 0.5], ["Te", "8i", 0.1599, 0.1599, 0.2741]], "relaxed_in": "r²SCAN+rVV10", "starting_structure": "a calculated one from the Alexandria database"}, "ground_state": {"method": "r²SCAN+rVV10", "program": "our DFT code", "energy_above_hull_meV_per_atom": 2, "magnetic_order": "antiferromagnetic"}, "notes_on_the_results": {"notes": ["Part of Si 3p lies far down, among the s bands, which pull its lower mark down to −10.5 eV, and can pull its centre too, which comes out at −4.65 eV, so neither is given as a value.", "Energies are from the valence-band top, and states are counted down to −12 eV, or −17 for Rb 4p, Si 3p, Te 5s and Te 5p. A shell may have gaps between its marks, so its centre is a mean and needn't be a level. Weight in a distant band can pull a mark far out, and the centre too.", "The highest energy at which Rb 4p holds most of the states is −10.72 eV, and the next band begins 0.05 eV above that.", "The rest of the states lies in shells that aren't named, such as most elements' outer s, or in no orbital, as between the atoms. At the conduction-band bottom it is so large that the named shells are a poor description. Most metals' empty p shells aren't projected on, so their neighbours' counts and shares take in part of that weight."]}, "run_times": {"this_property": ["Our DFT code, r²SCAN+rVV10 single point with density of states (16 atoms, 48 k-points, 320-point k-mesh for the density of states, spin-polarised): 3.1 min on 16 vCPUs (Intel Xeon)."]}}